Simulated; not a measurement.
{"formula": "CaFe2Si2B", "space_group": "P4/mmm", "property": "plasma frequency and Fermi velocity", "method": {"name": "r²SCAN", "program": "The DFT code and BoltzTraP2 26.3.1", "known_error": "In our tests on 28 metals, its plasma frequencies missed the measured ones by 13% in the median and were mostly too high, most of all in the magnets Fe and FeSn, at 1.7 and 2.6 times the measured."}, "notes": ["BoltzTraP2 interpolated the bands from 140 irreducible k-points. The sums over the Fermi surface are at 300 K, without spin–orbit coupling. The plasma frequency is Drude's, unscreened. All electrons are taken to have one mean free path λ, which isn't calculated. Correlations that make electrons heavier are left out.", "These are the figures of the magnetic order that is given, and can change much with that order.", "The remaining notes are on the crystal's structure and ground state.", "r²SCAN puts the magnetic metals Cr, Fe and Co too low in energy beside many of their compounds, so one that has been made can seem unstable, most of all where that element is among its competing phases.", "r²SCAN can give a metal moments that are too large, or that the real one lacks, and can choose the wrong order."], "values": {"plasma_frequency_eV": 2.88, "rms_fermi_velocity_1e5_m_per_s": 3.7, "resistivity_times_mean_free_path_1e-16_ohm_m2": 24.0, "lowest_plasma_frequency_eV": 1.49, "highest_plasma_frequency_eV": 3.37, "resistivity_times_mean_free_path_along_best_axis_1e-16_ohm_m2": 17.8, "resistivity_times_mean_free_path_along_worst_axis_1e-16_ohm_m2": 78.6}, "structure": {"cell": {"a": 3.973, "c": 5.231}, "sites": [["Ca", "1a", 0, 0, 0], ["Fe", "2e", 0, 0.5, 0.5], ["Si", "2h", 0.5, 0.5, 0.2397], ["B", "1b", 0, 0, 0.5]], "relaxed_in": "r²SCAN", "starting_structure": "a calculated one from the Alexandria database"}, "ground_state": {"method": "r²SCAN", "program": "dft", "energy_above_hull_meV_per_atom": 100, "magnetic_order": "antiferromagnetic"}, "notes_on_the_results": {"notes": ["The plasma frequency is 3.37 eV in the ab plane and 1.49 along c, with a root mean square of 2.88. On their own k-mesh, these sums have 0.32 states per eV and atom at the Fermi level.", "The resistivity times λ is 17.8 × 10⁻¹⁶ Ω m² in the ab plane and 78.6 along c, with a harmonic mean of 24.0."]}, "run_times": {"this_property": ["r²SCAN single point with band energies, 3 runs (12 atoms, 588 k-points, spin-polarised): from 20 s (bands at 56 k-points) to 24 s (bands at 320 k-points) on 16 vCPUs (AMD EPYC), summing to 67 s.", "BoltzTraP2, band interpolation and Boltzmann transport, 2 runs (12 atoms): 5 s (8 bands, 56 irreducible k-points) and 6 s (10 bands, 140 irreducible k-points) on 4 vCPUs (AMD EPYC).", "Together these used 19 vCPU-minutes."]}}